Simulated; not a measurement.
{"formula": "La3NiSiS7", "space_group": "P1", "property": "electric field gradients and quadrupole couplings", "method": {"name": "r²SCAN", "program": "our DFT code", "known_error": "In our tests on 74 crystals, none a known magnet or with a U, 83 quadrupole couplings lay typically 10% from the measured ones, but small ones can be far off, and in four salts with nearly degenerate d orbitals Fe's Mössbauer splittings were mostly 1.6 to 3 times too large."}, "notes": ["The gradients are for atoms at rest. Vzz is the tensor's principal value of largest size. A coupling is the size of eQVzz/h, for the isotope's tabulated quadrupole moment Q (Stone, IAEA, INDC(NDS)-0833, 2021). A site's number counts its element's sites in the structure's order.", "The gradients are those of the magnetic state, whose order, uneven filling of the orbitals or slight distortion can give a site a gradient or an asymmetry that the structure's symmetry forbids. Where it makes a site's atoms differ, the largest is given. An NQR line leaves out the hyperfine field of that order, which would split it.", "The remaining notes are on the crystal's structure and ground state.", "r²SCAN can choose the wrong magnetic order, or give one to a crystal that really has none."], "caution": "Some of these results are doubtful; see the notes after them.", "structure": {"cell": {"a": 5.832, "b": 10.36, "c": 10.36, "alpha": 60.12, "beta": 89.91, "gamma": 89.92}, "sites": [["La", "1a", 0, 0, 0], ["La", "1a", 0.0001, 0.485, 0.1128], ["La", "1a", 0.0032, 0.8904, 0.594], ["La", "1a", 0.5048, 0.2474, 0.4679], ["La", "1a", 0.5047, 0.3573, 0.8814], ["La", "1a", 0.5053, 0.7705, 0.3597], ["Ni", "1a", 0.0641, 0.1262, 0.2314], ["Ni", "1a", 0.4939, 0.125, 0.2377], ["Si", "1a", 0.4143, 0.7918, 0.9031], ["Si", "1a", 0.9209, 0.4582, 0.5702], ["S", "1a", 0.0179, 0.2064, 0.3947], ["S", "1a", 0.0189, 0.2886, 0.9895], ["S", "1a", 0.0199, 0.8812, 0.3219], ["S", "1a", 0.2768, 0.651, 0.8269], ["S", "1a", 0.2766, 0.7161, 0.1203], ["S", "1a", 0.2777, 0.009, 0.7623], ["S", "1a", 0.2806, 0.4581, 0.5694], ["S", "1a", 0.5136, 0.0416, 0.0755], ["S", "1a", 0.5144, 0.3709, 0.1523], ["S", "1a", 0.5154, 0.9626, 0.4824], ["S", "1a", 0.7749, 0.7916, 0.903], ["S", "1a", 0.7806, 0.5987, 0.6466], ["S", "1a", 0.7824, 0.2409, 0.71], ["S", "1a", 0.7825, 0.5345, 0.353]], "relaxed_in": "r²SCAN", "starting_structure": "a guess, made by putting other elements into another crystal's structure, and relaxing or resizing it with learned potentials"}, "values": {"sites": {"La1": {"Vzz_1e21_V_per_m2": -8.47, "asymmetry": 0.93, "Vzz_axis": "at 24° to its shortest bond (to S)", "isotope": "139La", "quadrupole_coupling_size_MHz": 42.2, "highest_NQR_line_MHz": 8.2}, "La2": {"Vzz_1e21_V_per_m2": 8.55, "asymmetry": 1.0, "isotope": "139La", "quadrupole_coupling_size_MHz": 42.6, "highest_NQR_line_MHz": 8.15}, "La3": {"Vzz_1e21_V_per_m2": -8.89, "asymmetry": 0.88, "Vzz_axis": "at 45° to its shortest bond (to S)", "isotope": "139La", "quadrupole_coupling_size_MHz": 44.3, "highest_NQR_line_MHz": 8.69}, "La4": {"Vzz_1e21_V_per_m2": -9.62, "asymmetry": 0.84, "Vzz_axis": "at 47° to its shortest bond (to S)", "isotope": "139La", "quadrupole_coupling_size_MHz": 47.9, "highest_NQR_line_MHz": 9.5}, "La5": {"Vzz_1e21_V_per_m2": -9.54, "asymmetry": 0.81, "Vzz_axis": "at 48° to its shortest bond (to S)", "isotope": "139La", "quadrupole_coupling_size_MHz": 47.5, "highest_NQR_line_MHz": 9.46}, "La6": {"Vzz_1e21_V_per_m2": -9.6, "asymmetry": 0.88, "Vzz_axis": "at 47° to its shortest bond (to S)", "isotope": "139La", "quadrupole_coupling_size_MHz": 47.8, "highest_NQR_line_MHz": 9.4}, "Ni1": {"Vzz_1e21_V_per_m2": -7.34, "asymmetry": 0.86, "isotope": "61Ni", "quadrupole_coupling_size_MHz": 28.8, "highest_NQR_line_MHz": 16.0}, "Ni2": {"Vzz_1e21_V_per_m2": 19.6, "asymmetry": 0.11, "isotope": "61Ni", "quadrupole_coupling_size_MHz": 76.7, "highest_NQR_line_MHz": 38.5}, "Si1": {"Vzz_1e21_V_per_m2": -0.73, "asymmetry": 0.16}, "Si2": {"Vzz_1e21_V_per_m2": -1.06, "asymmetry": 0.16}, "S1": {"Vzz_1e21_V_per_m2": 4.41, "asymmetry": 0.48, "isotope": "33S", "quadrupole_coupling_size_MHz": 7.4, "highest_NQR_line_MHz": 3.84}, "S2": {"Vzz_1e21_V_per_m2": 2.23, "asymmetry": 0.66, "isotope": "33S", "quadrupole_coupling_size_MHz": 3.73, "highest_NQR_line_MHz": 2.0}, "S3": {"Vzz_1e21_V_per_m2": 3.62, "asymmetry": 0.44, "isotope": "33S", "quadrupole_coupling_size_MHz": 6.08, "highest_NQR_line_MHz": 3.13}, "S4": {"Vzz_1e21_V_per_m2": 10.0, "asymmetry": 0.07, "isotope": "33S", "quadrupole_coupling_size_MHz": 16.8, "highest_NQR_line_MHz": 8.42}, "S5": {"Vzz_1e21_V_per_m2": 9.94, "asymmetry": 0.05, "isotope": "33S", "quadrupole_coupling_size_MHz": 16.7, "highest_NQR_line_MHz": 8.35}, "S6": {"Vzz_1e21_V_per_m2": 9.95, "asymmetry": 0.06, "isotope": "33S", "quadrupole_coupling_size_MHz": 16.7, "highest_NQR_line_MHz": 8.35}, "S7": {"Vzz_1e21_V_per_m2": 9.48, "asymmetry": 0.01, "isotope": "33S", "quadrupole_coupling_size_MHz": 15.9, "highest_NQR_line_MHz": 7.96}, "S8": {"Vzz_1e21_V_per_m2": 3.24, "asymmetry": 0.8, "isotope": "33S", "quadrupole_coupling_size_MHz": 5.44, "highest_NQR_line_MHz": 2.99}, "S9": {"Vzz_1e21_V_per_m2": 2.93, "asymmetry": 0.78, "isotope": "33S", "quadrupole_coupling_size_MHz": 4.91, "highest_NQR_line_MHz": 2.7}, "S10": {"Vzz_1e21_V_per_m2": 3.11, "asymmetry": 0.8, "isotope": "33S", "quadrupole_coupling_size_MHz": 5.23, "highest_NQR_line_MHz": 2.88}, "S11": {"Vzz_1e21_V_per_m2": 9.44, "asymmetry": 0.0, "isotope": "33S", "quadrupole_coupling_size_MHz": 15.8, "highest_NQR_line_MHz": 7.92}, "S12": {"Vzz_1e21_V_per_m2": 10.0, "asymmetry": 0.11, "isotope": "33S", "quadrupole_coupling_size_MHz": 16.8, "highest_NQR_line_MHz": 8.44}, "S13": {"Vzz_1e21_V_per_m2": 9.85, "asymmetry": 0.14, "isotope": "33S", "quadrupole_coupling_size_MHz": 16.5, "highest_NQR_line_MHz": 8.29}, "S14": {"Vzz_1e21_V_per_m2": 9.79, "asymmetry": 0.14, "isotope": "33S", "quadrupole_coupling_size_MHz": 16.4, "highest_NQR_line_MHz": 8.24}}}, "ground_state": {"method": "r²SCAN", "program": "our DFT code", "energy_above_hull_meV_per_atom": 13, "magnetic_order": "antiferromagnetic"}, "notes_on_the_results": {"notes": ["The gradient at Ni1 and Ni2 is less sure than the known error says. In our repeats of gradients over 0.3 × 10²¹ V/m² that passed our other checks, our DFT code's and VASP's sizes differed by over a quarter at 17 of 48 sites of Ni and 12 of 44 of Ir, against 4% of all others.", "Where the asymmetry is near 1, Vzz's sign and axis say little.", "The remaining notes are on the crystal's structure and ground state.", "The crystal's relaxation began in space group P6_3 with 24 atoms in the primitive cell, and didn't keep that symmetry.", "Without a U, the gap in r²SCAN of a compound with moments on an open d shell can be several times too narrow."]}, "run_times": {"this_property": ["Our DFT code, r²SCAN single point with electric field gradients (48 atoms, 180 k-points, spin-polarised): 26 min on 32 vCPUs (AMD EPYC)."]}}